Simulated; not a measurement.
{"formula": "Rb2TlCo2F7", "space_group": "Imm2", "property": "altermagnetism and spin splitting", "method": {"name": "r²SCAN+U (U = 2.3 eV on Co)", "program": "dft", "known_error": "Its classing of a given order agreed with a second analysis for all 137 antiferromagnets in our tests, so it is as sure as the calculated order and structure."}, "notes": ["In the calculated order, spins are opposed in all of the Co–Co pairs at 4.14 Å and in none at 5.85 Å. The real crystal's pattern can be another.", "The values leave out spin–orbit coupling.", "The remaining notes are on the crystal's structure and ground state.", "In our tests on five chlorides and bromides, the gap in r²SCAN with a U was up to 1.5 eV too narrow. We have tested no fluoride, whose gap may be several eV too narrow.", "r²SCAN+U can choose the wrong magnetic order, or give one to a crystal that really has none.", "With a U, an order of the d orbitals can distort a crystal far more than it really does."], "values": {"is_altermagnet": false, "largest_spin_moment_within_a_sphere_μB": 2.63, "best_other_order_less_best_altermagnet_meV_per_magnetic_atom": -29}, "structure": {"cell": {"a": 4.136, "b": 21.992, "c": 4.137}, "sites": [["Rb", "4d", 0, 0.1851, 0], ["Tl", "2a", 0, 0, 0.0062], ["Co", "4d", 0, 0.4059, 0.0018], ["F", "2b", 0, 0.5, 0.997], ["F", "4d", 0, 0.0945, 0.5008], ["F", "4d", 0, 0.3137, 0.004], ["F", "4d", 0, 0.4054, 0.5016]], "relaxed_in": "r²SCAN+U (U = 2.3 eV on Co)", "starting_structure": "a calculated one from the Alexandria database"}, "ground_state": {"method": "r²SCAN+U", "program": "dft", "energy_above_hull_meV_per_atom": 18, "magnetic_order": "antiferromagnetic"}, "notes_on_the_results": {"notes": ["It isn't an altermagnet, since a translation takes one spin's atoms to the other's, which makes the two spins' bands the same at every k-point. Of the orders that were searched, the best altermagnet lies 29 meV per Co higher. That compares the best order of each sort on the structure and k-points of the search's rougher runs, and so leaves out what each gains by relaxing.", "The remaining notes are on the crystal's structure and ground state.", "The crystal's structure is within 0.1 Å of space group I4/mmm.", "The crystal's relaxation began in space group I4/mmm with 12 atoms in the primitive cell, and didn't keep that symmetry."]}}